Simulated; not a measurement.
{"formula": "NpAs", "space_group": "Pm-3m", "property": "magnetic ground state among collinear orders", "method": {"name": "r²SCAN", "program": "dft", "known_error": "On compounds of Ce, Yb and the actinides in our tests, it told rightly whether a magnet has a net moment or is an antiferromagnet in 29 of 41, and gave moments to 30 of 43 that have no magnetic order."}, "notes": ["The moments are spins alone, and a site's is that within a sphere whose radius is about 0.4 of its atom's shortest bond.", "The values with spin–orbit coupling rest on a further run, with no atom moved and the spins started along c. All the others leave it out. A small change in an actinide's spin doesn't show that the coupling matters little.", "The polarisation is averaged over about 0.1 eV.", "A real form can lie above another if it is made at high pressure or temperature. DFT can also misrank two forms, as r²SCAN puts rutile above anatase, and hcp Co above bcc.", "A partly filled 5f shell has several states in r²SCAN, and a calculation can end in one that is up to 0.1 eV per atom above the lowest, with another gap and another ranking of the magnetic orders. In our tests, r²SCAN's volumes for metals with moments on uranium, plutonium or americium ran from 6% too small to 15% too large.", "The moments on neptunium are the spins alone, without the orbital moment, which opposes the spin and is usually as large or larger. The real moments on neptunium, and their order, may be quite different, and in many such metals they vanish.", "The fillings of the 5f orbitals in these states weren't compared, so some of the difference between them may not be a coupling of the spins.", "r²SCAN can give a metal moments that are too large, or that the real one lacks, and can choose the wrong order."], "caution": "Some of these results are doubtful; see the notes after them.", "structure": {"cell": {"a": 3.583}, "sites": [["Np", "1a", 0, 0, 0], ["As", "1b", 0.5, 0.5, 0.5]], "relaxed_in": "r²SCAN", "starting_structure": "a calculated one from the Materials Project"}, "values": {"magnetic_order": "ferromagnetic", "kind_of_order_is_decided_in_this_method": true, "net_moment_μB_per_formula_unit": 3.99, "magnetisation_T": 1.01, "site_moments_μB": {"Np": 3.76, "As": -0.25}, "spin_polarisation_at_fermi_level_percent": 96, "with_spin_orbit": {"sizes_of_spin_moments_μB": {"Np": 3.59, "As": 0.23}, "net_spin_moment_μB_per_formula_unit": 3.87}, "without_it_on_the_same_k_points": {"sizes_of_spin_moments_μB": {"Np": 3.76, "As": 0.25}, "net_spin_moment_μB_per_formula_unit": 3.99}, "list_of_orders": [{"order": "parallel spins", "energy_meV_per_magnetic_atom": 0}, {"order": "spins opposed in 1/6 of the Np–Np pairs at 3.58 Å", "energy_meV_per_magnetic_atom": 62}, {"order": "spins opposed in 1/3 of the Np–Np pairs at 3.58 Å", "energy_meV_per_magnetic_atom": 100}, {"order": "spins opposed in 2/3 of the Np–Np pairs at 3.58 Å", "energy_meV_per_magnetic_atom": 174}, {"order": "spins opposed in all of the Np–Np pairs at 3.58 Å", "energy_meV_per_magnetic_atom": 284}]}, "measured": ["Measured on NpAs (NaCl type, Fm-3m): ordered moment 2.5 μB (single crystal, for Np, field-induced ferromagnetic state at 50 kOe, neutron diffraction).", "Measured on NpAs (Fm-3m): ordered moment 2.5 μB (for Np, 4.2 K).", "Measured on NpAs (Fm-3m): ordered moment 2.5 μB (for Np)."], "ground_state": {"method": "r²SCAN", "program": "dft", "energy_above_hull_meV_per_atom": 357}, "notes_on_the_results": {"notes": ["By their coarse meshes of k-points, the list's energies can be several meV off.", "In a separate calculation of its elastic constants at 0 K, a strain lowered the structure's energy, so it came out mechanically unstable. These values are for it undistorted.", "The crystal lies 357 meV per atom above another structure of this formula, a measured one (COD 1540223) in space group Fm-3m.", "This is the lowest state found from five collinear starts. The list's distances and energies, per Np, are from rougher runs with fewer k-points, on the structure relaxed from parallel spins. With the two compared states relaxed and with the full k-points, the best other state of short period (spins opposed in 1/3 of the pairs at 3.58 Å) lies 122 meV per Np higher. An order that turns over less often, as with two layers up and two down, or unevenly, as with one spin in four, lies closer to parallel spins, at +62 meV per Np in the rougher runs, but isn't counted as the best other state.", "It isn't a half-metal: the minority spin has a gap of 0.17 eV, but the Fermi level lies 0.19 eV above it. DFT can miss strong correlation in the 5f bands of neptunium, so the real states at the Fermi level may be quite different."]}}